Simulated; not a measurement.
{"step": "Al(N(CH3)2)2F* → Al(N(CH3)2)F* + N(CH3)2*", "face": "CoAl(110)", "about": "Part of a network of reactions for the thermal atomic layer deposition of CoAl on itself. The slab was cut from the crystal at rev-vdW-DF2's lattice (a = 2.839 Å), and is 6.2 Å thick, with its lowest 50% of atoms held and Al and Co outermost. It's the face that NiAl and RhAl have lowest in rev-vdW-DF2, and its surface energy is 5% above that of CoAl's own lowest, (210), at the middle of the film's range of chemical potentials. In rev-vdW-DF2's tests of this slab with Cl, CO and an adatom, a finer k-mesh than the energies' moved an energy of adsorption by up to 0.02 eV (0.8%), a wider cell (where the site was the same) by 0.006 eV (0.3%), and more held layers by 0.04 eV (1.9%), where the percentages are of those energies' mean size. The clean slab has no moment in rev-vdW-DF2, but r²SCAN+rVV10 has a magnetic state that is 41 meV an atom lower, which isn't used.", "method": "Plane-wave PAW DFT in our DFT code. rev-vdW-DF2 made the structures and vibrations, from starts that learned potentials proposed, and r²SCAN+rVV10, optB88-vdW and RPBE are single points on those structures. optB88-vdW is close kin to rev-vdW-DF2, so their agreement shows little, and RPBE has no dispersion, so it binds large fragments too weakly. A star marks what is adsorbed. Each fragment is alone in its cell on a clean face, where a film that grows is crowded and rough. Energies are electronic, with no zero-point energy unless they say so. The slab is Al32Co32, with its lowest 32 atoms held, in a cell of 0.91 nm² by 22.5 Å, with a dipole correction. Its k-mesh is 2×2 shifted for structures and 3×3 shifted for energies, which are extrapolated from a Gaussian smearing of 0.2 eV. Each energy had a search for lower electronic states. rev-vdW-DF2's also tested for a magnet, and the other methods have spin only where it found one. Wavenumbers are with the slab held still, so by the reduced mass the stretch of a bond to one of its atoms is too low, by up to about half where that atom is much the lighter. Reactants and products are each at their lowest found, and apart, from runs that aren't among those timed here. Free molecules and solids were relaxed in rev-vdW-DF2 too, in cells and meshes of their own, and each method has one cutoff for them and the slab. Atoms count as bonded within 1.22 times the sum of their covalent radii plus 0.1 Å, and hollows of different stacking aren't told apart.", "search": "The learned potential PET-MAD began 18 scans and 40 guesses with the bonds half made, and refined the lowest, which it also tried at 24 other places. Another learned potential climbed from 32 copies of the lowest tops. A second search began from a low pose of Al(N(CH3)2)2F* that DFT had relaxed, and DFT also tried pulling that apart. DFT tried 1 of the lowest paths, and a lower one may exist. Moves between sites and conformers are taken to be faster than the step. One calculator jumped between all these structures, which is the likely cause of any warning on its trajectory's energy.", "known_errors": ["Against 15 barriers of small molecules on Ru, Rh, Ir and NiAl, derived from measurements (three are those of functionals that match molecular beams, one of them RPBE), the mean absolute error was 0.41 eV (46% of the mean size) in rev-vdW-DF2, 0.50 (55%) in r²SCAN+rVV10, 0.35 (39%) in optB88-vdW and 0.16 (18%) in RPBE. On average rev-vdW-DF2 put the 7 from the gas 0.56 eV (77%) too low, the 5 splittings on the surface 0.29 eV (31%) too low and the 3 recombinations 0.28 eV (22%) too high. In rev-vdW-DF2, 29 differences between them of over 0.2 eV (0.87 on average) were 58% off, and 86% had the right sign. So rev-vdW-DF2 missed our pass mark (0.2 eV and 25%, with differences under 50% off and 85% right in sign). RPBE met it. Trends between faces are barely tested. No measured case had a halogen, a precursor or a large ligand, or was on Mo or a silicide.", "In all 26 whole reactions that were checked against tabulated enthalpies (of metal halides, carbonyls and RuO₄), all four methods put the way from the gaseous precursor to the film too far uphill, by a mean 1.6 to 1.9 eV a molecule (47% to 57% of the mean size). Their spread doesn't show this error, and how it's shared among the steps is unknown.", "A random 162 steps were searched again on PET-MAD alone, about three times as hard and from another seed. In rev-vdW-DF2 its top was over 0.1 eV lower (about 14% of a typical barrier) in 24, and that much higher in 11. Only 10 of the lower ones were converged saddles that lead to the products, and those were at most 0.5 eV lower.", "As a test of the program alone, VASP made r²SCAN+rVV10 single points on the same structures for 1099 steps of smaller fragments without spin. Its barriers differed from our DFT code's by a mean 0.004 eV (0.6% of their mean size), and by at most 0.03."], "outcome": "The top is a saddle that was converged on DFT's forces, with a negative curvature along its mode. DFT relaxations from its two sides gave the structures before and after it. Those could stop at 0.05 eV/Å, so either may be a shelf and no true minimum.", "top_above_the_reactants_eV": {"rev-vdW-DF2": 0.53, "r²SCAN+rVV10": 0.24, "optB88-vdW": 0.68, "RPBE": 0.81, "range": "0.57 eV, 101% of their mean size (0.44 eV without RPBE)"}, "top_above_the_free_molecule_eV": {"rev-vdW-DF2": -2.06, "r²SCAN+rVV10": -2.46, "optB88-vdW": -2.04, "RPBE": -0.25, "range": "2.21 eV, 130% of their mean size (0.42 eV without RPBE)", "signs": "agree"}, "reaction_energy_eV": {"rev-vdW-DF2": 0.1, "r²SCAN+rVV10": -0.06, "optB88-vdW": 0.25, "RPBE": 0.19, "range": "0.31 eV, 207% of their mean size (0.31 eV without RPBE)", "signs": "differ"}, "rates": {"about": "By transition-state theory, at kT/h over the highest in free energy of the top and the two sides, with no tunnelling, diffusion or count of equivalent paths. Where two fragments meet, a constant is per site, and is to be multiplied by both coverages. The adsorbate's atoms vibrate harmonically on a rigid slab, with imaginary modes and those under 50 cm⁻¹ raised to that, which understates the entropy of what is loosely bound.", "°C": [200, 300, 400], "forward": {"rev-vdW-DF2_zero_point_change_to_the_top_eV": -0.03, "rev-vdW-DF2_prefactor_over_the_top_at_300_°C_per_s": "1.6e+12", "log10_rate_constant_per_s": {"rev-vdW-DF2": [6.9, 7.8, 8.5], "r²SCAN+rVV10": [10.0, 10.4, 10.7], "optB88-vdW": [5.3, 6.5, 7.4], "RPBE": [3.9, 5.4, 6.4], "range": [6.1, 5.0, 4.3], "range_without_RPBE": [4.7, 3.9, 3.3]}}, "backward": {"rev-vdW-DF2_zero_point_change_to_the_top_eV": 0.03, "rev-vdW-DF2_prefactor_over_the_top_at_300_°C_per_s": "4.0e+11", "log10_rate_constant_per_s": {"rev-vdW-DF2": [6.7, 7.5, 8.1], "r²SCAN+rVV10": [8.1, 8.7, 9.1], "optB88-vdW": [6.8, 7.6, 8.2], "RPBE": [4.7, 5.9, 6.7], "range": [3.4, 2.8, 2.4], "range_without_RPBE": [1.4, 1.2, 1.0]}}, "from_the_gas": {"about": "Of an ideal gas that is trapped at every collision, and then either leaves or takes this step, on 15 sites a nm².", "collisions_per_site_and_s_at_10_Pa": [7000.0, 6300.0, 5800.0], "log10_chance_per_collision": {"rev-vdW-DF2": [0.0, 0.0, 0.0], "r²SCAN+rVV10": [0.0, 0.0, 0.0], "optB88-vdW": [0.0, 0.0, 0.0], "RPBE": [-5.2, -5.6, -5.8], "range": [5.2, 5.6, 5.8], "range_without_RPBE": [0.0, 0.0, 0.0]}}}, "in_rev-vdW-DF2": {"apart": {"Al(N(CH3)2)2F*": "Al to 2 Al and 1 Co; N to 1 Al (×2)", "Al(N(CH3)2)F*": "Al to 2 Al and 2 Co; N to 1 Al", "N(CH3)2*": "N to 1 Al and 1 Co; H to 1 Co"}, "along_the_path": {"before": {"eV_against_the_top_on_the_structures_mesh": -0.25, "parting_Al1–N6_Å": 1.95, "bonded": "Al to 2 Al and 2 Co; N to 1 Al; N to 1 Co"}, "top": {"eV_against_the_top_on_the_structures_mesh": 0.0, "parting_Al1–N6_Å": 2.22, "bonded": "Al to 1 Al and 2 Co; N to 1 Al; N to 1 Co"}, "after": {"eV_against_the_top_on_the_structures_mesh": -0.24, "parting_Al1–N6_Å": 3.31, "bonded": "Al to 2 Al and 2 Co; N to 1 Al and 1 Co; N to 1 Co"}}, "at_the_top": {"bonds_to_the_slab_Å": {"Al1–Co(s)": [2.37, 2.76], "Al1–Al(s)": [2.61], "N6–Al(s)": [2.19], "N15–Co(s)": [2.09]}, "own_bonds_Å": {"Al1–N6": 2.22, "C2–N6": 1.48, "N6–C7": 1.49, "Al1–N15": 1.94, "C11–N15": 1.48, "N15–C16": 1.48, "Al1–F20": 1.69}, "bader_charge_e": -0.06, "bader_charges_e": {"Al1": 2.23, "C2": 0.29, "N6": -1.32, "C7": 0.28, "C11": 0.29, "N15": -1.25, "C16": 0.31, "F20": -0.88}, "work_function_eV": {"clean": 5.0, "with_it": 4.4}, "d_band_centre_of_the_bonded_atoms_when_clean_eV": -0.72, "largest_move_of_a_slab_atom_Å": 0.27, "wavenumbers_cm-1": "46i 73 80 105 112 155 173 182 190 218 223 235 243 271 300 321 329 348 368 389 467 482 535 754 847 896 992 1004 1058 1065 1076 1095 1110 1125 1168 1191 1372 1381 1390 1400 1403 1412 1414 1421 1429 1434 1440 1447 2796 2867 2880 2899 2911 2929 2934 2960 2962 2964 2984 3011", "structure_Å": "Al1 0.00 0.00 1.96; C2 2.98 -1.00 2.57; H3 3.57 -0.28 1.96; H4 3.62 -1.88 2.76; H5 2.76 -0.52 3.55; N6 1.73 -1.39 1.88; C7 1.15 -2.48 2.71; H8 1.78 -3.37 2.67; H9 1.04 -2.14 3.75; H10 0.14 -2.76 2.36; C11 -0.45 2.60 2.84; H12 -0.30 3.69 2.68; H13 -0.43 2.39 3.92; H14 -1.45 2.34 2.46; N15 0.62 1.82 2.16; C16 1.87 2.18 2.85; H17 2.08 3.26 2.72; H18 1.79 1.97 3.93; H19 2.72 1.63 2.44; F20 -0.68 -0.40 3.45; Al(s) 1.53 -0.48 -0.10; Co(s) 0.70 1.89 0.07; Co(s) -0.94 -0.42 -0.18"}}, "notes": ["No barrier was sought between the gas and its adsorbed state."], "run_times": ["a search for a fragment's poses with the learned potential PET-MAD (84 atoms): 438 s on 16 vCPUs (AMD EPYC).", "a search for a step's saddles with the learned potential PET-MAD, 2 runs (84 atoms): 756 to 1,011 s each on 16 vCPUs (AMD EPYC, Intel Xeon).", "rev-vdW-DF2 search for a saddle and its ends in our DFT code, with the learned potential PET-MAD choosing the steps, 3 runs (84 atoms): 213 to 586 s each on 16 vCPUs (AMD EPYC, Intel Xeon).", "rev-vdW-DF2 relaxation of a slab in our DFT code (64 atoms): 17 s on 16 vCPUs (AMD EPYC).", "rev-vdW-DF2 single point on a slab in our DFT code, with a search for lower electronic states, 3 runs (64 to 84 atoms): 11 to 532 s each on 16 vCPUs (AMD EPYC, Intel Xeon).", "r²SCAN+rVV10 single point on a slab in our DFT code, with a search for lower electronic states, 2 runs (64 to 84 atoms): 62 to 75 s each on 16 vCPUs (AMD EPYC).", "optB88-vdW single point on a slab in our DFT code, with a search for lower electronic states, 2 runs (64 to 84 atoms): 23 to 85 s each on 16 vCPUs (AMD EPYC, Intel Xeon).", "RPBE single point on a slab in our DFT code, with a search for lower electronic states, 2 runs (64 to 84 atoms): 15 to 25 s each on 16 vCPUs (AMD EPYC).", "searches for saddles and their ends with a learned potential, and not DFT (84 atoms): 17 s on one shared H100.", "rev-vdW-DF2 force constants of an adsorbate by finite differences in our DFT code, 4 runs (84 atoms): 273 to 642 s each on 16 vCPUs (AMD EPYC, Intel Xeon)."]}